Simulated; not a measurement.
{"formula": "Hf4Fe2Ga5", "space_group": "P2/m", "property": "magnetic ground state among collinear orders", "method": {"name": "r²SCAN", "program": "dft", "known_error": "On metals of V to Ni other than oxides and halides in our tests, it told rightly whether a magnet has a net moment or is an antiferromagnet in 82 of 96, made strong magnets' net moments 14% too large on average, and gave moments to 13 of 22 that have no magnetic order. Its competing phases and elements may have used any of our builds. Put on one zero, their energies agreed within 0.13 meV per atom in nine of ten, but about one magnetic run in fifty ended in another state."}, "notes": ["The moments are spins alone, and a site's is that within a sphere whose radius is about 0.4 of its atom's shortest bond.", "A label such as Hf1 counts that element's sites, in the structure's order.", "The values with spin–orbit coupling rest on a further run, with no atom moved and the spins started along c. All the others leave it out.", "The polarisation is averaged over about 0.1 eV.", "Moments that are too large can reverse the polarisation's sign, as they do in iron.", "r²SCAN puts the magnetic metals Cr, Fe and Co too low in energy beside many of their compounds, so one that has been made can seem unstable, most of all where that element is among its competing phases.", "In our tests r²SCAN made most magnetic metals' net moments too large, a few by over half. A weak moment can be several times too large, and even a large one may not be real."], "caution": "Some of these results are doubtful; see the notes after them.", "structure": {"cell": {"a": 6.777, "b": 3.237, "c": 8.58, "beta": 94.76}, "sites": [["Hf", "2m", 0.2658, 0, 0.5565], ["Hf", "2m", 0.328, 0, 0.138], ["Fe", "2n", 0.4314, 0.5, 0.3618], ["Ga", "1b", 0, 0.5, 0], ["Ga", "2n", 0.0523, 0.5, 0.3133], ["Ga", "2n", 0.3242, 0.5, 0.8478]], "relaxed_in": "r²SCAN", "starting_structure": "a calculated one from the Alexandria database"}, "values": {"magnetic_order": "ferromagnetic", "kind_of_order_is_decided_in_this_method": false, "net_moment_μB_per_formula_unit": 1.67, "magnetisation_T": 0.1, "site_moments_μB": {"Hf1": -0.14, "Hf2": -0.13, "Fe": 1.41}, "spin_polarisation_at_fermi_level_percent": 2, "with_spin_orbit": {"sizes_of_spin_moments_μB": {"Fe": 1.39}, "net_spin_moment_μB_per_formula_unit": 1.64}, "without_it_on_the_same_k_points": {"sizes_of_spin_moments_μB": {"Fe": 1.39}, "net_spin_moment_μB_per_formula_unit": 1.62}, "list_of_orders": [{"order": "parallel spins", "energy_meV_per_magnetic_atom": 0}, {"order": "spins opposed in none of the Fe–Fe pairs at 2.47 Å, none at 3.24 Å, none at 6.35 Å and all at 6.49 Å", "energy_meV_per_magnetic_atom": 5.2}, {"order": "spins opposed in none of the Fe–Fe pairs at 2.47 Å, none at 3.24 Å, all at 6.35 Å and all at 6.49 Å", "energy_meV_per_magnetic_atom": 5.5}, {"order": "spins opposed in none of the Fe–Fe pairs at 2.47 Å, none at 3.24 Å, all at 6.35 Å and none at 6.49 Å", "energy_meV_per_magnetic_atom": 5.7}, {"order": "spins opposed in all of the Fe–Fe pairs at 2.47 Å, none at 3.24 Å, none at 6.35 Å and none at 6.49 Å", "energy_meV_per_magnetic_atom": 110}]}, "ground_state": {"method": "r²SCAN", "program": "dft", "energy_above_hull_meV_per_atom": 133}, "notes_on_the_results": {"notes": ["By their coarse meshes of k-points, the list's energies can be several meV off.", "The magnetic order is undecided, since the lowest states are too close to rank with confidence. One of them has opposed spins and no net moment, and the values are for another.", "This is the lowest state found from 23 collinear starts. The list's distances and energies, per Fe, are from rougher runs with fewer k-points, on the structure relaxed from parallel spins. With the two compared states relaxed and with the full k-points, the best other state of short period lies 4.9 meV per Fe higher. An order that turns over less often, as with two layers up and two down, or unevenly, as with one spin in four, lies closer to parallel spins, at +3.6 meV per Fe with the full k-points, but isn't counted as the best other state. The list leaves out further states, from +25 up."]}}